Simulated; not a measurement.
{"formula": "Cs2Lu2Sb2S", "space_group": "I4/mmm", "property": "band gap", "method": {"name": "HSE06, without phonons or spin–orbit coupling, but for the values that name the coupling", "program": "dft", "known_error": "In our tests HSE06 closed several narrow gaps, of up to 0.3 eV, and an optical one of 0.75 eV. A zero can also be false where the real crystal has a lower symmetry."}, "notes": ["The calculation keeps the crystal's symmetry, so it could miss a gap that needs orbitals or charges to order, or atoms to pair."], "structure": {"cell": {"a": 5.107, "c": 19.19}, "sites": [["Cs", "4e", 0, 0, 0.1835], ["Lu", "4c", 0, 0.5, 0], ["Sb", "4e", 0, 0, 0.3984], ["S", "2a", 0, 0, 0]], "relaxed_in": "r²SCAN+rVV10", "starting_structure": "a guess, made by putting other elements into another crystal's structure, and relaxing or resizing it with learned potentials"}, "values": {"band_gap_eV": 0.0, "band_gap_with_spin_orbit_eV": 0.0}, "ground_state": {"method": "r²SCAN+rVV10", "program": "dft", "energy_above_hull_meV_per_atom": 9, "band_gap_eV": 0.0, "band_gap_with_spin_orbit_eV": 0.0, "magnetic_order": "none"}, "notes_on_the_results": {"notes": ["The valence and conduction bands overlap, by at least 0.19 eV.", "When HSE06 is made self-consistent with spin–orbit coupling, any gap is still under 0.05 eV."]}, "run_times": {"this_property": ["HSE06 single point with band energies (7 atoms, 64 k-points, bands at 7 k-points): 23 s on 16 vCPUs (Intel Xeon).", "HSE06+SOC single point with band energies (7 atoms, 64 k-points, bands at 2 k-points): 3.0 min on 32 vCPUs (Intel Xeon).", "Together these used 1.7 vCPU-hours."]}}